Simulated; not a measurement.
{"formula": "ZnGa15", "space_group": "P-6m2", "property": "optical response and colour of a metal", "method": {"name": "r²SCAN", "program": "dft", "known_error": "In our tests on 21 metals, its reflectance near 633 nm missed the measured one by 4 percentage points in the median, but by 19 to 28 in copper, TiN and AuAl₂, and in an earlier test by 38 in VN."}, "notes": ["The spectrum is that of independent particles, without local fields or spin–orbit coupling. The free electrons' damping isn't calculated, but taken as 0.1 eV. The transitions between bands are smeared by 0.1 eV, and their lifetimes, which would smooth peaks and dips, are left out.", "A reflectance is a flat surface's at normal incidence, and the colour is that of its mirror reflection in daylight. They and ε are means over polarisations. The film is free-standing and has that mean ε, and the sunlight is AM1.5G. The sphere is far smaller than the wavelength, and a value for a range is a mean over photon energy.", "The lowest plasmon is taken as the first energy at which ε₁ rises through zero with an ε₂ under 2, or under 5 if that zero is sharp. The strongest peak of energy loss can lie far higher. Over 8 eV ε₁ often grazes zero, so the plasmon can be many eV wide, and another zero could have counted. Its energy hasn't been tested against measurement."], "values": {"unscreened_plasma_energy_of_free_electrons_eV": 8.64, "least_unscreened_plasma_energy_over_polarisations_eV": 8.2, "polarisation_of_plasmon_and_onset": "along c", "lowest_plasmon_eV": 13.51, "interband_onset_eV": null, "reflectance_percent": {"450 nm": 89, "550 nm": 89, "633 nm": 87, "650 nm": 87}, "permittivity_at_633_nm": {"ε1": -48, "ε2": 29}, "interband_ε2": {"0.5 eV": 214, "0.75 eV": 89, "1 eV": 50, "1.25 eV": 32, "1.5 eV": 33, "2 eV": 26, "3 eV": 6.9, "5 eV": 1.3}, "plasmonic_quality_−ε1/ε2_at_633_nm": 1.7, "colour_CIELAB": {"L*": 95, "a*": -1, "b*": -1, "C*": 1}, "sunlight_absorbed_by_an_opaque_piece_percent": 10, "daylight_through_a_10_nm_film_percent": 9, "width_of_hyperbolic_range_eV": 0.0, "absorption_of_a_small_sphere_in_water_um2_per_um3": {"400 to 700 nm": 3.1, "700 to 1350 nm": 1.0}, "mean_interband_ε2_from_800_to_2500_nm": 68}, "structure": {"cell": {"a": 6.504, "c": 8.077}, "sites": [["Zn", "1a", 0, 0, 0], ["Ga", "1b", 0, 0, 0.5], ["Ga", "2h", "1/3", "2/3", 0.2911], ["Ga", "3j", 0.4827, 0.5173, 0], ["Ga", "3k", 0.5234, 0.4766, 0.5], ["Ga", "6n", 0.8377, 0.1623, 0.2368]], "relaxed_in": "r²SCAN", "starting_structure": "a calculated one from the Alexandria database"}, "ground_state": {"method": "r²SCAN", "program": "dft", "energy_above_hull_meV_per_atom": 164, "magnetic_order": "none"}, "notes_on_the_results": {"notes": ["The free electrons' plasma energy is 8.64 eV (8.2 across c and 9.4 along c). The plasmon is given for light polarised along c, where the crystal conducts best. With the transitions between bands, the lowest plasmon lies at 13.51 eV, where that polarisation's ε₁ rises through zero and ε₂, with the free electrons' part, is 0.08.", "For light polarised along c, the ε₂ of the transitions between bands is already over 1 at 0.3 eV, the lowest energy that is looked at, so no onset is given. But it falls under 1 higher up. Counting only energies below 5 eV, it stays there longest from 4.79 eV, and that stretch lasts up to 20 eV, as far as is looked. A clear window, in which it stays under 1 just above the plasmon, is looked for only where the plasmon lies under 5 eV.", "At 633 nm, depending on the polarisation, it reflects 84% across c and 92% along c, a contrast of 8 points.", "The absorption of a small sphere of it in water has no strong, clear peak between 0.5 and 5 eV, but rises to 30 μm² per μm³ by 5 eV. The sphere's plasmon needs ε₁ near −3.5 and a small ε₂."]}, "run_times": {"this_property": ["r²SCAN single point with independent-particle optics (16 atoms, 294 k-points, 193 bands, k·p interpolation between the k-points): 5.0 min on 4 vCPUs (Intel Xeon)."]}}